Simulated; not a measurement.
{"material": "amorphous Zr₅₅Hf₄₅ oxide", "family": "amorphous high-κ oxides", "design": {"base": "Zr", "second": "Hf", "second_percent": 45, "third": null, "third_percent": 0, "fourth": null, "fourth_percent": 0, "nitrogen": 0}, "nominal_atomic_percent": {"Hf": 15.0, "O": 66.67, "Zr": 18.33}, "method": "The learned potential PET-MAD-S 1.6 cooled 6 melts of about 100 atoms (starting temperature 4000 to 4500 K) at 91 to 300 K/ps, with its pressure corrected to DFT's, to 45% of their starting temperature, and then to 300 K in a few ps. r²SCAN+rVV10 then relaxed each glass's atoms and volume at 0 K. Springs kept the hot anions from pairing. So fast a quench leaves more disorder than a real glass has, and the composition may really crystallise or unmix. VASP then calculated the cells in r²SCAN+rVV10 at one k-point, without spin. A cell counts as relaxed if no force is over 0.15 eV/Å. A learned potential proposes how the ions follow a strain or a field, and directions in which it slides are pinned. That can leave one cell's modulus a fifth too high. The moduli are Voigt's averages, an upper bound. Neighbours are counted within 1.32 times the cation's usual distance to its three nearest anions, and their means are over the cations. The mean bond length averages each kind of bond's median. The formation energy is from the elements' crystals and molecules, whose runs had their own cutoff and k-meshes, with no correction. The electrons' responses are plain r²SCAN's. The spectrum is of independent electrons on a finer mesh, with the empty bands raised by HSE06's shift. Tauc's line is fitted where α is 30,000 to 200,000 per cm, and no gap is given where it ends well below the cells' lowest transitions. The index is at 633 nm, from ε∞ in a finite field, with that spectrum's dispersion.", "check_against_measurements": {"summary": "Against measurements on dense films and bulk glasses of oxides and oxynitrides, this method's mean error, and its root-mean-square error in a change, were: density 1% low and 5% (45 cases); Young's modulus 18% low and 21% (29 cases); index 1% high and 3% (34 cases); dielectric constant κ 3% low and 37% (76 cases); Tauc gap 13% low and 23% (31 cases, and 1 with no value). Over amorphous materials of all sorts, they were 1% high and 2% for 50 bond lengths, and 1% high and 13% for 53 coordination numbers. No formation energy or thermal conductivity was compared.", "properties": {"density": {"bar": "met", "least_change_taken_as_resolved": "12%"}, "Young's modulus": {"bar": "missed, with an error in a change of 21% (23% among films), against a bar of 11% and 64% for predicting no change", "least_change_taken_as_resolved": "26%"}, "refractive index": {"bar": "missed, with an error in a change of 4.1% among films, against a bar of 3.5% and 19% for predicting no change", "least_change_taken_as_resolved": "7%"}, "dielectric constant κ": {"bar": "missed, with an error in a change of 37% (45% among films), against a bar of 15% and 90% for predicting no change", "least_change_taken_as_resolved": "57%"}, "Tauc gap": {"bar": "missed, with an error in a change of 23%, against a bar of 9% and 39% for predicting no change", "least_change_taken_as_resolved": "26%"}, "mean bond length": {"bar": "missed, with an error in a change of 2.7% among films, against a bar of 2% and 22% for predicting no change", "least_change_taken_as_resolved": "4%"}, "mean coordination number": {"bar": "missed, with an error in a change of 13% (15% among films), against a bar of 10% and 69% for predicting no change", "least_change_taken_as_resolved": "17%"}}}, "known_limit": "In the comparison with measurements, five of nine films with much La or Zr had a calculated κ of 1.6 to 1.8 times the measured one, though two of LaLuO₃ had a third too little. So a rise in κ that comes from adding either may not be real.", "density_g_per_cm3": {"mean": 7.137, "standard_error": 0.099, "cells": 6}, "youngs_modulus_gpa": {"mean": 133.742, "standard_error": 6.475, "cells": 5}, "refractive_index": {"mean": 2.131, "standard_error": 0.02, "cells": 4}, "static_dielectric_constant": {"mean": 20.584, "standard_error": 1.14, "cells": 4}, "tauc_gap_ev": {"mean": 5.144, "standard_error": 0.068, "cells": 4}, "mean_coordination": {"mean": 6.42, "standard_error": 0.082, "cells": 6}, "mean_bond_length_angstrom": {"mean": 2.119, "standard_error": 0.004, "cells": 6}, "formation_energy_ev_per_atom": {"mean": -3.668, "standard_error": 0.007, "cells": 6}, "reuss_lower_bound_on_youngs_modulus_gpa": 104.39, "neighbours": {"Hf": {"O": {"number": 6.289, "median_distance_angstrom": 2.1}}, "O": {"Hf": {"number": 1.415, "median_distance_angstrom": 2.1}, "Zr": {"number": 1.795, "median_distance_angstrom": 2.134}}, "Zr": {"O": {"number": 6.527, "median_distance_angstrom": 2.134}}}, "spectrum": {"note": "Near and below the gap it includes the defect states that so fast a quench leaves.", "photon_energy_ev": [4.1, 4.6, 5.1, 5.6, 6.1, 6.6, 7.1, 7.6, 8.1], "epsilon_2": [0.0, 0.0, 0.017, 0.346, 1.27, 2.731, 4.35, 5.335, 5.673]}, "notes_on_the_results": {"remarks": ["3 of the 6 melts showed Bragg peaks at first, and ended amorphous only when cooled again, faster.", "Cell 3 gave no elastic constants. They came out unstable, which this method's noise can cause.", "HSE06's highest filled and lowest empty levels at Γ, which may be a defect's, lie 5.28, 4.97, 5.12, 4.77 eV apart in the cells. It puts the six levels on each side of the gap 1.12 eV further apart, on average, than r²SCAN does.", "Tauc's line is fitted to the cells' mean r²SCAN spectrum of independent electrons, raised by that much, where α is 30,000 to 200,000 cm⁻¹. α first reaches 10,000 cm⁻¹ at 5.35 eV and 100,000 cm⁻¹ at 6.00 eV.", "The cells' own indices are 2.077, 2.140, 2.176, 2.130, and those cells' mean density is 7.143 g/cm³."]}, "run_times": ["melt and quench on the learned potential PET-MAD-S 1.6 (with VASP's single points, to correct its pressure), 4 runs (99 atoms): 7,047 to 10,570 s each on 4 vCPUs (AMD EPYC).", "r²SCAN+rVV10 relaxation in VASP, 6 runs (99 to 102 atoms): 249 to 1,304 s each on 16 vCPUs (AMD EPYC, Intel Xeon).", "r²SCAN response to a field in VASP, 4 runs (99 to 102 atoms): 1,124 to 2,703 s each on 16 vCPUs (AMD EPYC, Intel Xeon).", "r²SCAN+rVV10 force constants in VASP, 4 runs (99 to 102 atoms): 477 to 981 s each on 16 vCPUs (AMD EPYC, Intel Xeon).", "r²SCAN+rVV10 elastic constants in VASP, 5 runs (99 to 102 atoms): 745 to 1,423 s each on 16 vCPUs (AMD EPYC, Intel Xeon).", "HSE06 levels in VASP, 4 runs (99 to 102 atoms): 217 to 410 s each on 16 vCPUs (AMD EPYC).", "r²SCAN optical spectrum in VASP, 4 runs (99 to 102 atoms): 616 to 945 s each on 16 vCPUs (AMD EPYC).", "melt and quench on the learned potential PET-MAD-S 1.6, 2 runs (102 atoms): 5,128 to 8,525 s each on 4 vCPUs (AMD EPYC, Intel Xeon).", "r²SCAN+rVV10 elastic constants in VASP, with no result: 856 s on 16 vCPUs (AMD EPYC)."]}